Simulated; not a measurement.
{"material": "NbRh on SiGe(001)", "family": "metallic compounds on silicon and germanium", "design": {"semiconductor": "SiGe", "face": "(001)", "contact": "NbRh"}, "name": "NbRh on SiGe(001)", "semiconductor": "SiGe", "semiconductor_face": "(001)", "contact": "NbRh", "contact_structure": "relaxed from COD 2310202", "contact_space_group": "P4/mmm", "spin": "none, so any magnetic order is left out", "terminating_element": null, "segregated_element": null, "method": "Periodic cells of alternating semiconductor and contact, each with two interfaces and its own orientation of the contact, which takes the strain. The learned potential PET-MAD chose each cell's endings and arrangement. Our DFT code then relaxed all but the semiconductor's middle in r²SCAN (PAW, 480 eV). A barrier joins r²SCAN's Fermi level to the bulk's HSE06 band edges through the electrostatic potential in that middle, with spin–orbit coupling in the valence edge. It and the interface energy are means of the cell's two interfaces. The interface energy is against the bulk semiconductor and the strained contact, whose strain energy is the learned potential's, at the chemical potentials given, which are in the middle of any range that is left free, and against the pure element for any added atoms. That with no reservoir has each cell at the potentials that favour it least, of those that the two crystals allow. A relaxation has settled once its forces are under 0.12 eV/Å and the next step promises under 0.03 eV, or once they are under 0.35 eV/Å and two steps have gained under 0.03 eV.", "check_against_measurements": {"summary": "This method failed its comparison with measurements on such contacts. Against published barriers of 12 compound contacts on Si and Ge, half of them sputtered nitrides and most with one reading, it was 0.30 eV off (root mean square). The difference between two contacts was 0.36 eV off, which is worse than the 0.26 eV of predicting none, and had the right sign in only 7 of 18 pairs that differ by 0.2 eV or more. Three of the nitrides, including the worst miss, had an amorphous layer at the interface, which the calculation lacks, but it fails without them too. SiGe and interface energies are unchecked. So these values are this method's, and aren't known to be a real contact's.", "properties": {}}, "notes": ["every interface is clean and at 0 K; the search lets the outer 3 to 4 Å of each crystal mix, which for a reactive metal can take up most or all of the contact, as that may be only 11 Å thick", "the search is short and can miss the lowest arrangement, and the barriers have no image lowering or band bending", "the k-mesh is shifted to leave out the zone's centre, so states at a band's very edge aren't sampled; a negative barrier means that the Fermi level lies in the band, and its size is rough", "VASP supplied the band edges' small steps from the k-mesh to the true extrema, and the spin–orbit shift", "SiGe is an ordered crystal, which stands for the alloy with equal parts"], "caution": "Some of these results are doubtful; see the notes after them.", "electron_barrier_eV": 0.72, "hole_barrier_eV": 0.31, "hse06_band_gap_eV": 1.03, "interface_energy_J_per_m2": 0.02, "interface_energy_with_no_reservoir_J_per_m2": 0.43, "values_are": "means over the cells", "cells_without_a_result": 0, "barrier_standard_error_eV": 0.07, "barrier_standard_error_is": "from the 0.14 eV by which such a contact's cells usually scatter", "chemical_potentials_against_the_elements_eV": {"Si": 0.01, "Ge": 0.01, "Nb": -0.45, "Rh": -0.45}, "cells": [{"contact_face": "(001)", "contact_strains_percent": [-2.7, -2.7], "area_angstrom2": 76.9, "formula": "Ge45Nb30Rh41Si51", "electron_barrier_eV": 0.84, "hole_barrier_eV": 0.19, "interface_energy_J_per_m2": -0.32, "k_mesh": [4, 4, 1], "largest_force_eV_per_angstrom": 0.112, "relaxation_settled": true, "thickest_mixed_layer_angstrom": 2.5, "contact_atoms": 71, "contact_atoms_over_3.6_angstrom_from_the_semiconductors": 35, "structure_from_the_learned_potential": {"lattice_angstrom": [[3.921, 7.841, 0.0], [-7.841, 3.921, 0.0], [-4.343, -1.147, 39.125]], "species": ["Nb", "Nb", "Nb", "Nb", "Nb", "Nb", "Nb", "Nb", "Nb", "Nb", "Rh", "Si", "Si", "Si", "Si", "Rh", "Rh", "Rh", "Rh", "Rh", "Rh", "Si", "Si", "Rh", "Ge", "Rh", "Ge", "Ge", "Ge", "Ge", "Si", "Si", "Si", "Si", "Si", "Ge", "Ge", "Ge", "Ge", "Ge", "Si", "Si", "Si", "Si", "Si", "Ge", "Ge", "Ge", "Ge", "Ge", "Si", "Si", "Si", "Si", "Si", "Ge", "Ge", "Ge", "Ge", "Ge", "Si", "Si", "Si", "Si", "Si", "Ge", "Ge", "Ge", "Ge", "Ge", "Si", "Si", "Si", "Si", "Si", "Ge", "Ge", "Ge", "Ge", "Ge", "Si", "Si", "Si", "Si", "Si", "Ge", "Ge", "Ge", "Ge", "Ge", "Si", "Si", "Si", "Si", "Si", "Ge", "Ge", "Ge", "Ge", "Ge", "Si", "Si", "Ge", "Rh", "Si", "Si", "Rh", "Ge", "Ge", "Ge", "Ge", "Si", "Si", "Si", "Si", "Si", "Si", "Rh", "Rh", "Rh", "Rh", "Rh", "Rh", "Rh", "Rh", "Rh", "Rh", "Nb", "Nb", "Nb", "Nb", "Nb", "Nb", "Nb", "Nb", "Nb", "Nb", "Rh", "Rh", "Rh", "Rh", "Rh", "Rh", "Rh", "Rh", "Rh", "Rh", "Nb", "Nb", "Nb", "Nb", "Nb", "Nb", "Nb", "Nb", "Nb", "Nb", "Rh", "Rh", "Rh", "Rh", "Rh", "Rh", "Rh", "Rh", "Rh", "Rh"], "cartesian_positions_angstrom": [[-4.941, 2.977, -15.068], [-4.255, 8.501, -15.036], [-2.257, 2.862, -15.004], [-3.777, 11.386, -15.011], [1.408, 7.929, -14.602], [0.789, 5.156, -14.737], [-1.38, 8.063, -14.769], [-4.677, 5.728, -14.742], [0.426, 2.299, -14.508], [-1.935, 5.486, -14.602], [-2.812, 9.766, -13.16], [-5.895, 4.116, -12.944], [-5.732, 7.711, -12.9], [2.598, 6.146, -12.893], [-1.606, 2.103, -12.706], [-0.006, 9.45, -12.77], [-3.376, 7.04, -12.622], [-3.521, 4.181, -12.572], [-0.357, 6.753, -12.478], [-0.311, 3.993, -12.184], [-0.305, 0.277, -12.125], [-1.752, 8.476, -11.554], [-2.04, 5.467, -11.4], [-5.839, 5.894, -11.504], [1.338, 7.977, -11.145], [-3.895, 9.24, -10.687], [-3.982, 2.619, -10.454], [-0.189, 2.198, -10.414], [0.221, 5.564, -10.268], [-3.973, 6.874, -10.111], [-2.136, 9.788, -9.227], [2.308, 5.777, -9.073], [-5.957, 5.913, -9.007], [-1.91, 5.878, -8.961], [-2.099, 1.972, -9.008], [-5.932, 3.883, -7.712], [-1.882, 7.922, -7.661], [1.994, 7.784, -7.682], [1.948, 3.93, -7.567], [-2.014, 3.915, -7.584], [0.046, 7.833, -6.256], [-3.991, 3.918, -6.253], [-3.876, 7.835, -6.256], [-0.001, 0.007, -6.254], [-0.024, 3.93, -6.224], [-3.921, 1.96, -4.852], [-3.921, 5.881, -4.852], [-3.921, 9.802, -4.852], [0.0, 1.96, -4.852], [0.0, 5.881, -4.852], [1.96, 5.881, -3.465], [-1.96, 1.96, -3.465], [-1.96, 5.881, -3.465], [-1.96, 9.802, -3.465], [-5.881, 5.881, -3.465], [1.96, 7.841, -2.079], [-1.96, 3.921, -2.079], [-1.96, 7.841, -2.079], [-5.881, 3.921, -2.079], [1.96, 3.921, -2.079], [-3.921, 7.841, -0.693], [0.0, 0.0, -0.693], [0.0, 3.921, -0.693], [0.0, 7.841, -0.693], [-3.921, 3.921, -0.693], [-3.921, 9.802, 0.693], [0.0, 1.96, 0.693], [0.0, 5.881, 0.693], [-3.921, 1.96, 0.693], [-3.921, 5.881, 0.693], [-1.96, 5.881, 2.079], [-1.96, 9.802, 2.079], [-5.881, 5.881, 2.079], [1.96, 5.881, 2.079], [-1.96, 1.96, 2.079], [-1.96, 7.841, 3.465], [-5.881, 3.921, 3.465], [1.96, 3.921, 3.465], [1.96, 7.841, 3.465], [-1.96, 3.921, 3.465], [0.0, 3.921, 4.852], [0.0, 7.841, 4.852], [-3.921, 3.921, 4.852], [-3.921, 7.841, 4.852], [0.0, 0.0, 4.852], [0.073, 5.878, 6.259], [-3.959, 1.961, 6.205], [-3.878, 5.88, 6.235], [-3.947, 9.794, 6.29], [-0.044, 1.963, 6.235], [-5.883, 5.875, 7.559], [-1.953, 9.847, 7.633], [-2.051, 1.968, 7.62], [-1.882, 5.843, 7.632], [1.964, 5.864, 7.788], [-1.908, 7.851, 8.924], [-5.962, 3.971, 9.009], [-1.979, 3.902, 9.054], [1.822, 3.79, 9.091], [2.154, 7.917, 9.116], [-3.989, 4.545, 10.254], [-0.123, 2.894, 10.276], [0.054, 7.92, 10.532], [0.114, 0.447, 10.634], [-4.436, 6.909, 10.752], [-3.954, 9.918, 11.096], [-2.473, 8.061, 11.262], [-0.232, 6.28, 12.502], [-3.558, 3.959, 12.547], [-0.568, 3.554, 12.563], [-1.112, 0.736, 12.68], [-6.368, 4.287, 12.758], [0.054, 9.017, 12.764], [-5.702, 7.018, 12.88], [2.512, 5.814, 13.002], [-3.146, 6.741, 13.054], [-2.781, 9.427, 13.156], [-2.264, 2.389, 14.084], [-1.862, 5.09, 14.11], [-5.02, 2.777, 14.188], [1.271, 7.443, 14.233], [-1.443, 7.834, 14.242], [0.89, 4.68, 14.273], [0.481, 1.961, 14.31], [-4.649, 5.452, 14.327], [-3.852, 11.004, 14.553], [-4.256, 8.214, 14.602], [0.127, 9.026, 16.339], [-0.338, 6.269, 16.356], [-3.407, 3.859, 16.35], [-0.759, 3.582, 16.365], [-1.129, 0.902, 16.403], [-3.025, 6.541, 16.425], [-6.165, 4.326, 16.445], [-5.894, 7.034, 16.462], [-2.582, 9.392, 16.48], [2.346, 5.939, 16.512], [0.832, 4.716, 18.414], [0.45, 1.977, 18.392], [-3.843, 10.988, 18.356], [-4.238, 8.222, 18.333], [-1.889, 5.091, 18.403], [-2.279, 2.373, 18.401], [1.241, 7.472, 18.392], [-4.628, 5.474, 18.365], [-4.998, 2.744, 18.376], [-1.474, 7.835, 18.364], [-0.75, 3.521, 20.386], [-1.1, 0.802, 20.344], [2.445, 5.868, 20.329], [-5.812, 7.018, 20.345], [-3.47, 3.944, 20.384], [0.062, 9.05, 20.342], [-0.332, 6.276, 20.367], [-6.18, 4.308, 20.347], [-2.656, 9.412, 20.333], [-3.064, 6.666, 20.329], [0.853, 4.645, 22.277], [0.462, 1.896, 22.388], [-3.84, 11.012, 22.272], [-4.203, 8.167, 22.299], [-1.934, 5.14, 22.363], [-2.346, 2.315, 22.385], [1.248, 7.477, 22.282], [-4.626, 5.493, 22.415], [-4.984, 2.792, 22.38], [-1.47, 7.886, 22.334]]}, "structure_relaxed_in_r2scan": {"lattice_angstrom": [[3.921, 7.841, 0.0], [-7.841, 3.921, 0.0], [-4.338, -1.152, 39.119]], "species": ["Nb", "Nb", "Nb", "Nb", "Nb", "Nb", "Nb", "Nb", "Nb", "Nb", "Rh", "Si", "Si", "Si", "Si", "Rh", "Rh", "Rh", "Rh", "Rh", "Rh", "Si", "Si", "Rh", "Ge", "Rh", "Ge", "Ge", "Ge", "Ge", "Si", "Si", "Si", "Si", "Si", "Ge", "Ge", "Ge", "Ge", "Ge", "Si", "Si", "Si", "Si", "Si", "Ge", "Ge", "Ge", "Ge", "Ge", "Si", "Si", "Si", "Si", "Si", "Ge", "Ge", "Ge", "Ge", "Ge", "Si", "Si", "Si", "Si", "Si", "Ge", "Ge", "Ge", "Ge", "Ge", "Si", "Si", "Si", "Si", "Si", "Ge", "Ge", "Ge", "Ge", "Ge", "Si", "Si", "Si", "Si", "Si", "Ge", "Ge", "Ge", "Ge", "Ge", "Si", "Si", "Si", "Si", "Si", "Ge", "Ge", "Ge", "Ge", "Ge", "Si", "Si", "Ge", "Rh", "Si", "Si", "Rh", "Ge", "Ge", "Ge", "Ge", "Si", "Si", "Si", "Si", "Si", "Si", "Rh", "Rh", "Rh", "Rh", "Rh", "Rh", "Rh", "Rh", "Rh", "Rh", "Nb", "Nb", "Nb", "Nb", "Nb", "Nb", "Nb", "Nb", "Nb", "Nb", "Rh", "Rh", "Rh", "Rh", "Rh", "Rh", "Rh", "Rh", "Rh", "Rh", "Nb", "Nb", "Nb", "Nb", "Nb", "Nb", "Nb", "Nb", "Nb", "Nb", "Rh", "Rh", "Rh", "Rh", "Rh", "Rh", "Rh", "Rh", "Rh", "Rh"], "cartesian_positions_angstrom": [[-4.969, 2.973, -15.057], [-4.235, 8.519, -15.046], [-2.272, 2.858, -15.033], [-3.787, 11.42, -15.007], [1.377, 7.933, -14.634], [0.796, 5.143, -14.767], [-1.366, 8.073, -14.76], [-4.696, 5.735, -14.725], [0.437, 2.323, -14.521], [-1.932, 5.492, -14.572], [-2.855, 9.768, -13.125], [-5.878, 4.087, -12.883], [-5.724, 7.747, -12.883], [2.544, 6.168, -12.882], [-1.617, 2.083, -12.705], [-0.03, 9.47, -12.775], [-3.346, 7.063, -12.645], [-3.492, 4.186, -12.597], [-0.35, 6.759, -12.472], [-0.34, 3.998, -12.204], [-0.296, 0.276, -12.13], [-1.74, 8.485, -11.534], [-2.051, 5.48, -11.406], [-5.841, 5.926, -11.517], [1.338, 7.981, -11.124], [-3.917, 9.225, -10.662], [-3.974, 2.653, -10.457], [-0.169, 2.206, -10.411], [0.204, 5.537, -10.264], [-3.976, 6.867, -10.105], [-2.145, 9.788, -9.221], [2.302, 5.764, -9.046], [-5.953, 5.907, -8.994], [-1.901, 5.884, -8.95], [-2.08, 1.967, -9.003], [-5.934, 3.875, -7.702], [-1.882, 7.931, -7.649], [1.992, 7.783, -7.673], [1.945, 3.925, -7.554], [-2.011, 3.915, -7.579], [0.046, 7.834, -6.244], [-3.988, 3.913, -6.248], [-3.881, 7.832, -6.243], [-0.002, 0.009, -6.244], [-0.028, 3.926, -6.212], [-3.921, 1.96, -4.852], [-3.921, 5.881, -4.852], [-3.921, 9.802, -4.852], [0.0, 1.96, -4.852], [0.0, 5.881, -4.852], [1.96, 5.881, -3.465], [-1.96, 1.96, -3.465], [-1.96, 5.881, -3.465], [-1.96, 9.802, -3.465], [-5.881, 5.881, -3.465], [1.96, 7.841, -2.079], [-1.96, 3.921, -2.079], [-1.96, 7.841, -2.079], [-5.881, 3.921, -2.079], [1.96, 3.921, -2.079], [-3.921, 7.841, -0.693], [0.0, 0.0, -0.693], [0.0, 3.921, -0.693], [0.0, 7.841, -0.693], [-3.921, 3.921, -0.693], [-3.921, 9.802, 0.693], [0.0, 1.96, 0.693], [0.0, 5.881, 0.693], [-3.921, 1.96, 0.693], [-3.921, 5.881, 0.693], [-1.96, 5.881, 2.079], [-1.96, 9.802, 2.079], [-5.881, 5.881, 2.079], [1.96, 5.881, 2.079], [-1.96, 1.96, 2.079], [-1.96, 7.841, 3.465], [-5.881, 3.921, 3.465], [1.96, 3.921, 3.465], [1.96, 7.841, 3.465], [-1.96, 3.921, 3.465], [0.0, 3.921, 4.852], [0.0, 7.841, 4.852], [-3.921, 3.921, 4.852], [-3.921, 7.841, 4.852], [0.0, 0.0, 4.852], [0.061, 5.883, 6.253], [-3.961, 1.958, 6.2], [-3.891, 5.884, 6.237], [-3.952, 9.795, 6.282], [-0.043, 1.962, 6.241], [-5.883, 5.867, 7.563], [-1.956, 9.862, 7.624], [-2.062, 1.971, 7.614], [-1.894, 5.84, 7.622], [1.953, 5.863, 7.77], [-1.87, 7.859, 8.918], [-5.943, 3.973, 9.023], [-1.969, 3.906, 9.056], [1.813, 3.8, 9.097], [2.161, 7.91, 9.086], [-3.965, 4.542, 10.252], [-0.124, 2.885, 10.269], [0.071, 7.906, 10.562], [0.104, 0.442, 10.622], [-4.444, 6.898, 10.744], [-3.931, 9.919, 11.088], [-2.428, 8.031, 11.268], [-0.249, 6.286, 12.524], [-3.562, 3.96, 12.572], [-0.574, 3.545, 12.566], [-1.106, 0.73, 12.668], [-6.372, 4.306, 12.745], [0.052, 9.026, 12.796], [-5.692, 7.023, 12.884], [2.522, 5.801, 12.981], [-3.152, 6.717, 13.058], [-2.762, 9.453, 13.135], [-2.255, 2.386, 14.072], [-1.855, 5.086, 14.127], [-5.021, 2.795, 14.209], [1.283, 7.437, 14.22], [-1.454, 7.84, 14.222], [0.9, 4.689, 14.262], [0.501, 1.968, 14.299], [-4.639, 5.467, 14.352], [-3.852, 10.997, 14.524], [-4.246, 8.228, 14.586], [0.093, 9.021, 16.318], [-0.322, 6.283, 16.339], [-3.409, 3.888, 16.367], [-0.733, 3.545, 16.37], [-1.147, 0.849, 16.371], [-3.012, 6.6, 16.415], [-6.19, 4.324, 16.414], [-5.863, 7.031, 16.439], [-2.609, 9.409, 16.468], [2.359, 5.909, 16.486], [0.838, 4.706, 18.377], [0.461, 1.965, 18.347], [-3.84, 10.992, 18.342], [-4.244, 8.22, 18.353], [-1.881, 5.08, 18.353], [-2.278, 2.351, 18.345], [1.24, 7.466, 18.344], [-4.62, 5.475, 18.332], [-4.998, 2.739, 18.338], [-1.478, 7.825, 18.327], [-0.755, 3.512, 20.388], [-1.104, 0.805, 20.315], [2.431, 5.888, 20.318], [-5.816, 7.024, 20.326], [-3.456, 3.926, 20.356], [0.07, 9.038, 20.325], [-0.341, 6.279, 20.348], [-6.168, 4.312, 20.348], [-2.644, 9.416, 20.324], [-3.051, 6.653, 20.301], [0.85, 4.666, 22.271], [0.458, 1.911, 22.394], [-3.846, 11.025, 22.279], [-4.201, 8.176, 22.276], [-1.939, 5.149, 22.38], [-2.345, 2.317, 22.398], [1.255, 7.485, 22.314], [-4.644, 5.499, 22.411], [-4.991, 2.785, 22.38], [-1.464, 7.889, 22.346]]}}, {"contact_face": "(110)", "contact_strains_percent": [1.8, -2.7], "area_angstrom2": 76.9, "formula": "Ge45Nb33Rh37Si50", "electron_barrier_eV": 0.66, "hole_barrier_eV": 0.37, "interface_energy_J_per_m2": 0.1, "rough_electron_barriers_at_the_semiconductors_upper_and_lower_faces_from_the_field_in_its_middle_eV": [0.42, 0.91], "k_mesh": [4, 4, 1], "largest_force_eV_per_angstrom": 0.036, "relaxation_settled": true, "thickest_mixed_layer_angstrom": 3.0, "contact_atoms": 70, "contact_atoms_over_3.6_angstrom_from_the_semiconductors": 32, "structure_from_the_learned_potential": {"lattice_angstrom": [[3.921, 7.841, 0.0], [-7.841, 3.921, 0.0], [-5.227, -2.204, 39.613]], "species": ["Rh", "Rh", "Rh", "Nb", "Rh", "Nb", "Nb", "Nb", "Rh", "Nb", "Si", "Rh", "Rh", "Si", "Ge", "Rh", "Nb", "Rh", "Nb", "Nb", "Rh", "Rh", "Si", "Si", "Si", "Ge", "Ge", "Ge", "Ge", "Si", "Si", "Si", "Si", "Si", "Ge", "Ge", "Ge", "Ge", "Ge", "Si", "Si", "Si", "Si", "Si", "Ge", "Ge", "Ge", "Ge", "Ge", "Si", "Si", "Si", "Si", "Si", "Ge", "Ge", "Ge", "Ge", "Ge", "Si", "Si", "Si", "Si", "Si", "Ge", "Ge", "Ge", "Ge", "Ge", "Si", "Si", "Si", "Si", "Si", "Ge", "Ge", "Ge", "Ge", "Ge", "Si", "Si", "Si", "Si", "Si", "Ge", "Ge", "Ge", "Ge", "Ge", "Si", "Si", "Si", "Si", "Si", "Ge", "Ge", "Ge", "Ge", "Ge", "Si", "Si", "Si", "Si", "Si", "Rh", "Ge", "Ge", "Si", "Ge", "Ge", "Nb", "Rh", "Si", "Rh", "Ge", "Nb", "Nb", "Nb", "Nb", "Rh", "Rh", "Si", "Rh", "Si", "Si", "Nb", "Nb", "Nb", "Nb", "Rh", "Nb", "Rh", "Rh", "Rh", "Rh", "Nb", "Nb", "Nb", "Nb", "Nb", "Rh", "Rh", "Rh", "Rh", "Rh", "Nb", "Nb", "Nb", "Nb", "Nb", "Rh", "Rh", "Rh", "Rh", "Rh", "Nb", "Nb", "Nb", "Nb", "Nb", "Rh", "Rh", "Rh", "Rh", "Rh"], "cartesian_positions_angstrom": [[-4.698, 10.012, -15.164], [0.868, 9.155, -15.111], [-2.504, 6.495, -15.096], [-1.936, 9.567, -15.138], [-5.081, 4.581, -14.99], [0.164, 6.501, -15.018], [-2.384, 3.815, -15.027], [0.011, 1.149, -15.005], [0.326, 3.862, -14.882], [-4.851, 7.394, -14.679], [2.104, 7.696, -13.773], [-1.118, 5.252, -12.937], [-4.302, 2.523, -12.963], [-6.21, 3.806, -12.995], [-1.79, 7.642, -12.996], [-6.389, 6.241, -12.876], [-3.676, 5.045, -12.716], [-3.361, 9.398, -12.84], [1.795, 5.402, -12.612], [-1.622, 2.338, -12.752], [0.42, 7.814, -12.119], [3.534, 7.896, -11.967], [-4.409, 7.442, -11.908], [0.116, 3.821, -11.505], [0.012, 9.708, -10.67], [-3.893, 9.987, -10.414], [0.033, 6.115, -10.425], [-3.927, 5.729, -10.236], [-0.046, 1.754, -10.272], [-1.856, 9.792, -9.141], [-2.105, 1.983, -9.091], [-1.913, 5.922, -8.994], [1.996, 5.866, -9.028], [-5.9, 5.848, -8.935], [-1.959, 3.921, -7.653], [1.938, 7.861, -7.664], [-1.935, 7.89, -7.642], [-5.873, 3.855, -7.628], [-5.89, 7.843, -7.61], [0.006, 7.845, -6.241], [-3.914, 3.92, -6.246], [-3.907, 7.85, -6.252], [-0.012, -0.006, -6.262], [-0.014, 3.919, -6.239], [-3.921, 1.96, -4.852], [-3.921, 5.881, -4.852], [-3.921, 9.802, -4.852], [0.0, 1.96, -4.852], [0.0, 5.881, -4.852], [1.96, 5.881, -3.465], [-1.96, 1.96, -3.465], [-1.96, 5.881, -3.465], [-1.96, 9.802, -3.465], [-5.881, 5.881, -3.465], [1.96, 7.841, -2.079], [-1.96, 3.921, -2.079], [-1.96, 7.841, -2.079], [-5.881, 3.921, -2.079], [1.96, 3.921, -2.079], [-3.921, 7.841, -0.693], [0.0, 0.0, -0.693], [0.0, 3.921, -0.693], [0.0, 7.841, -0.693], [-3.921, 3.921, -0.693], [-3.921, 9.802, 0.693], [0.0, 1.96, 0.693], [0.0, 5.881, 0.693], [-3.921, 1.96, 0.693], [-3.921, 5.881, 0.693], [-1.96, 5.881, 2.079], [-1.96, 9.802, 2.079], [-5.881, 5.881, 2.079], [1.96, 5.881, 2.079], [-1.96, 1.96, 2.079], [-1.96, 7.841, 3.465], [-5.881, 3.921, 3.465], [1.96, 3.921, 3.465], [1.96, 7.841, 3.465], [-1.96, 3.921, 3.465], [0.0, 3.921, 4.852], [0.0, 7.841, 4.852], [-3.921, 3.921, 4.852], [-3.921, 7.841, 4.852], [0.0, 0.0, 4.852], [0.033, 5.87, 6.248], [-3.911, 1.965, 6.251], [-3.942, 5.865, 6.219], [-3.933, 9.807, 6.242], [-0.006, 1.969, 6.268], [-1.976, 5.802, 7.564], [-1.971, 9.83, 7.621], [-5.868, 5.856, 7.654], [-1.972, 1.981, 7.687], [1.987, 5.917, 7.687], [-1.906, 7.778, 8.831], [-5.785, 7.827, 9.011], [-2.127, 3.941, 9.06], [-5.973, 3.911, 9.077], [2.0, 7.894, 9.095], [0.012, 3.826, 10.228], [-0.065, 7.745, 10.35], [-4.158, 3.863, 10.617], [-0.008, 0.067, 10.598], [-3.322, 7.86, 10.717], [-5.506, 7.908, 11.561], [-3.251, 1.787, 11.716], [0.418, 5.733, 11.656], [-4.051, 9.838, 11.896], [0.287, 2.14, 11.969], [-4.12, 5.888, 11.984], [-1.908, 4.053, 11.964], [-1.719, 8.971, 12.106], [-1.722, 6.645, 12.516], [-4.66, 3.652, 13.04], [1.677, 8.368, 13.533], [-7.489, 3.735, 13.807], [1.902, 5.798, 13.916], [-3.661, 8.149, 14.012], [-5.774, 6.185, 14.02], [-0.728, 2.43, 14.237], [-2.872, 5.524, 14.306], [-0.527, 4.912, 14.537], [-0.562, 7.534, 14.405], [-1.674, 9.819, 14.444], [-2.978, 3.048, 14.497], [-4.858, 4.201, 16.069], [1.614, 8.783, 16.195], [-3.948, 9.799, 16.185], [0.953, 3.503, 16.283], [-7.414, 4.786, 16.26], [-1.699, 6.598, 16.551], [-4.3, 6.902, 16.357], [-1.85, 3.876, 16.398], [1.009, 6.156, 16.414], [-1.095, 9.258, 16.594], [-5.881, 5.801, 18.454], [-0.348, 4.924, 18.547], [-2.787, 8.228, 18.47], [2.788, 7.322, 18.295], [-3.511, 2.713, 18.326], [-2.324, 10.961, 18.346], [-0.794, 2.247, 18.362], [-3.161, 5.367, 18.403], [-5.484, 8.547, 18.373], [0.034, 7.711, 18.488], [0.764, 3.417, 20.542], [-1.563, 6.608, 20.497], [-3.863, 9.664, 20.406], [1.575, 8.944, 20.349], [-4.749, 4.287, 20.47], [-7.507, 4.564, 20.444], [-2.0, 3.811, 20.481], [-4.329, 6.983, 20.454], [1.219, 6.195, 20.489], [-1.098, 9.374, 20.461], [-0.409, 5.087, 22.484], [-2.641, 8.096, 22.509], [2.761, 7.263, 22.422], [-3.569, 2.762, 22.53], [-5.989, 5.775, 22.468], [-0.91, 2.166, 22.55], [-3.184, 5.429, 22.528], [-5.473, 8.541, 22.536], [0.19, 7.909, 22.631], [-2.347, 10.825, 22.509]]}, "structure_relaxed_in_r2scan": {"lattice_angstrom": [[3.921, 7.841, 0.0], [-7.841, 3.921, 0.0], [-5.185, -2.146, 39.499]], "species": ["Rh", "Rh", "Rh", "Nb", "Rh", "Nb", "Nb", "Nb", "Rh", "Nb", "Si", "Rh", "Rh", "Si", "Ge", "Rh", "Nb", "Rh", "Nb", "Nb", "Rh", "Rh", "Si", "Si", "Si", "Ge", "Ge", "Ge", "Ge", "Si", "Si", "Si", "Si", "Si", "Ge", "Ge", "Ge", "Ge", "Ge", "Si", "Si", "Si", "Si", "Si", "Ge", "Ge", "Ge", "Ge", "Ge", "Si", "Si", "Si", "Si", "Si", "Ge", "Ge", "Ge", "Ge", "Ge", "Si", "Si", "Si", "Si", "Si", "Ge", "Ge", "Ge", "Ge", "Ge", "Si", "Si", "Si", "Si", "Si", "Ge", "Ge", "Ge", "Ge", "Ge", "Si", "Si", "Si", "Si", "Si", "Ge", "Ge", "Ge", "Ge", "Ge", "Si", "Si", "Si", "Si", "Si", "Ge", "Ge", "Ge", "Ge", "Ge", "Si", "Si", "Si", "Si", "Si", "Rh", "Ge", "Ge", "Si", "Ge", "Ge", "Nb", "Rh", "Si", "Rh", "Ge", "Nb", "Nb", "Nb", "Nb", "Rh", "Rh", "Si", "Rh", "Si", "Si", "Nb", "Nb", "Nb", "Nb", "Rh", "Nb", "Rh", "Rh", "Rh", "Rh", "Nb", "Nb", "Nb", "Nb", "Nb", "Rh", "Rh", "Rh", "Rh", "Rh", "Nb", "Nb", "Nb", "Nb", "Nb", "Rh", "Rh", "Rh", "Rh", "Rh", "Nb", "Nb", "Nb", "Nb", "Nb", "Rh", "Rh", "Rh", "Rh", "Rh"], "cartesian_positions_angstrom": [[-4.722, 10.026, -15.151], [0.745, 9.084, -15.048], [-2.523, 6.565, -15.168], [-2.027, 9.513, -15.076], [-5.249, 4.577, -14.98], [0.142, 6.42, -15.025], [-2.508, 3.81, -15.062], [-0.135, 1.074, -14.978], [0.168, 3.759, -14.921], [-4.923, 7.379, -14.668], [2.012, 7.632, -13.681], [-1.34, 5.149, -13.08], [-4.393, 2.562, -12.956], [-6.344, 3.791, -12.972], [-2.02, 7.517, -12.948], [-6.543, 6.254, -12.874], [-3.856, 5.064, -12.712], [-3.491, 9.377, -12.808], [1.606, 5.277, -12.745], [-1.755, 2.314, -12.773], [0.225, 7.763, -12.172], [3.454, 7.879, -11.907], [-4.563, 7.447, -11.865], [-0.11, 3.852, -11.507], [-0.022, 9.626, -10.683], [-3.922, 9.964, -10.368], [0.098, 6.111, -10.394], [-3.928, 5.712, -10.222], [-0.048, 1.764, -10.272], [-1.863, 9.78, -9.137], [-2.12, 1.966, -9.09], [-1.893, 5.916, -9.005], [2.0, 5.87, -8.947], [-5.903, 5.86, -8.924], [-1.964, 3.914, -7.659], [1.94, 7.87, -7.62], [-1.932, 7.88, -7.639], [-5.871, 3.855, -7.626], [-5.899, 7.834, -7.575], [-0.002, 7.844, -6.226], [-3.913, 3.924, -6.243], [-3.907, 7.844, -6.244], [-0.004, -0.0, -6.247], [-0.027, 3.914, -6.23], [-3.921, 1.96, -4.852], [-3.921, 5.881, -4.852], [-3.921, 9.802, -4.852], [0.0, 1.96, -4.852], [0.0, 5.881, -4.852], [1.96, 5.881, -3.465], [-1.96, 1.96, -3.465], [-1.96, 5.881, -3.465], [-1.96, 9.802, -3.465], [-5.881, 5.881, -3.465], [1.96, 7.841, -2.079], [-1.96, 3.921, -2.079], [-1.96, 7.841, -2.079], [-5.881, 3.921, -2.079], [1.96, 3.921, -2.079], [-3.921, 7.841, -0.693], [0.0, 0.0, -0.693], [0.0, 3.921, -0.693], [0.0, 7.841, -0.693], [-3.921, 3.921, -0.693], [-3.921, 9.802, 0.693], [0.0, 1.96, 0.693], [0.0, 5.881, 0.693], [-3.921, 1.96, 0.693], [-3.921, 5.881, 0.693], [-1.96, 5.881, 2.079], [-1.96, 9.802, 2.079], [-5.881, 5.881, 2.079], [1.96, 5.881, 2.079], [-1.96, 1.96, 2.079], [-1.96, 7.841, 3.465], [-5.881, 3.921, 3.465], [1.96, 3.921, 3.465], [1.96, 7.841, 3.465], [-1.96, 3.921, 3.465], [0.0, 3.921, 4.852], [0.0, 7.841, 4.852], [-3.921, 3.921, 4.852], [-3.921, 7.841, 4.852], [0.0, 0.0, 4.852], [0.04, 5.87, 6.238], [-3.91, 1.968, 6.242], [-3.935, 5.861, 6.215], [-3.926, 9.806, 6.23], [-0.004, 1.976, 6.262], [-1.962, 5.805, 7.554], [-1.966, 9.832, 7.604], [-5.864, 5.86, 7.642], [-1.972, 1.99, 7.673], [1.994, 5.915, 7.666], [-1.901, 7.786, 8.815], [-5.786, 7.832, 8.982], [-2.13, 3.95, 9.08], [-5.984, 3.914, 9.059], [2.014, 7.893, 9.065], [0.036, 3.81, 10.24], [-0.037, 7.752, 10.3], [-4.168, 3.877, 10.6], [-0.011, 0.079, 10.588], [-3.332, 7.856, 10.673], [-5.496, 7.904, 11.492], [-3.268, 1.835, 11.647], [0.415, 5.759, 11.6], [-4.049, 9.826, 11.826], [0.332, 2.135, 11.99], [-4.153, 5.903, 11.991], [-1.879, 4.096, 11.994], [-1.716, 8.948, 12.017], [-1.72, 6.666, 12.497], [-4.716, 3.654, 12.998], [1.6, 8.419, 13.491], [-7.607, 3.76, 13.758], [1.894, 5.862, 13.841], [-3.662, 8.136, 13.953], [-5.786, 6.126, 14.11], [-0.75, 2.481, 14.212], [-2.913, 5.546, 14.276], [-0.557, 4.954, 14.54], [-0.588, 7.552, 14.392], [-1.735, 9.86, 14.377], [-3.023, 3.069, 14.474], [-4.806, 4.249, 16.152], [1.541, 8.849, 16.167], [-4.041, 9.804, 16.081], [0.855, 3.454, 16.304], [-7.454, 4.752, 16.217], [-1.727, 6.649, 16.527], [-4.324, 7.008, 16.317], [-1.921, 3.916, 16.374], [0.97, 6.145, 16.345], [-1.217, 9.298, 16.523], [-5.909, 5.802, 18.379], [-0.357, 4.955, 18.494], [-2.832, 8.274, 18.464], [2.71, 7.384, 18.214], [-3.599, 2.738, 18.272], [-2.428, 10.969, 18.285], [-0.863, 2.275, 18.298], [-3.171, 5.43, 18.364], [-5.519, 8.589, 18.299], [-0.003, 7.767, 18.41], [0.742, 3.454, 20.45], [-1.59, 6.599, 20.439], [-3.95, 9.708, 20.326], [1.523, 9.038, 20.307], [-4.781, 4.292, 20.373], [-7.551, 4.613, 20.366], [-2.021, 3.866, 20.4], [-4.363, 7.008, 20.385], [1.171, 6.238, 20.399], [-1.174, 9.377, 20.386], [-0.434, 5.11, 22.422], [-2.697, 8.105, 22.39], [2.708, 7.305, 22.344], [-3.59, 2.76, 22.486], [-5.977, 5.798, 22.36], [-0.903, 2.253, 22.433], [-3.216, 5.454, 22.442], [-5.529, 8.566, 22.455], [0.119, 7.9, 22.506], [-2.396, 10.854, 22.385]]}}, {"contact_face": "(110)", "contact_strains_percent": [1.8, -2.7], "area_angstrom2": 61.5, "formula": "Ge37Nb24Rh30Si36", "electron_barrier_eV": 0.65, "hole_barrier_eV": 0.38, "interface_energy_J_per_m2": 0.21, "k_mesh": [4, 4, 1], "largest_force_eV_per_angstrom": 0.04, "relaxation_settled": true, "thickest_mixed_layer_angstrom": 2.8, "contact_atoms": 54, "contact_atoms_over_3.6_angstrom_from_the_semiconductors": 23, "structure_from_the_learned_potential": {"lattice_angstrom": [[7.841, 0.0, 0.0], [0.0, 7.841, 0.0], [-2.05, 2.987, 38.46]], "species": ["Rh", "Rh", "Rh", "Nb", "Rh", "Nb", "Nb", "Nb", "Ge", "Si", "Si", "Rh", "Rh", "Si", "Si", "Rh", "Nb", "Rh", "Ge", "Ge", "Ge", "Ge", "Si", "Si", "Si", "Si", "Ge", "Ge", "Ge", "Ge", "Si", "Si", "Si", "Si", "Ge", "Ge", "Ge", "Ge", "Si", "Si", "Si", "Si", "Ge", "Ge", "Ge", "Ge", "Si", "Si", "Si", "Si", "Ge", "Ge", "Ge", "Ge", "Si", "Si", "Si", "Si", "Ge", "Ge", "Ge", "Ge", "Si", "Si", "Si", "Si", "Ge", "Ge", "Ge", "Ge", "Si", "Si", "Si", "Si", "Ge", "Ge", "Ge", "Ge", "Si", "Si", "Si", "Rh", "Rh", "Si", "Ge", "Nb", "Ge", "Rh", "Nb", "Nb", "Ge", "Rh", "Rh", "Rh", "Ge", "Nb", "Nb", "Rh", "Rh", "Rh", "Nb", "Rh", "Nb", "Rh", "Rh", "Rh", "Rh", "Nb", "Nb", "Nb", "Nb", "Rh", "Rh", "Rh", "Rh", "Nb", "Nb", "Nb", "Nb", "Rh", "Rh", "Rh", "Rh", "Nb", "Nb", "Nb", "Nb"], "cartesian_positions_angstrom": [[7.386, 4.522, -14.838], [0.389, 0.863, -14.772], [3.516, 0.703, -14.734], [5.821, 2.276, -14.8], [4.263, 4.586, -14.702], [1.947, 3.223, -14.58], [6.248, 6.92, -14.517], [1.689, 6.288, -14.455], [3.978, 6.634, -13.234], [1.999, 1.239, -12.888], [5.664, 4.231, -12.802], [7.704, 2.756, -12.73], [4.031, 2.504, -12.649], [0.088, 5.243, -12.588], [5.886, 0.857, -12.6], [0.216, 7.791, -12.164], [2.576, 4.863, -11.963], [5.8, 6.248, -11.595], [0.006, 1.835, -10.453], [3.86, 1.713, -10.367], [3.784, 6.931, -10.354], [0.12, 6.387, -10.222], [2.086, 5.792, -9.056], [5.806, 5.98, -9.118], [5.875, 1.937, -9.046], [1.914, 1.922, -8.997], [5.862, 3.962, -7.737], [1.96, 7.803, -7.605], [5.899, 0.024, -7.604], [1.969, 3.87, -7.606], [3.948, 3.923, -6.254], [3.93, -0.001, -6.236], [-0.036, 3.939, -6.272], [0.004, -0.011, -6.224], [3.921, 5.881, -4.852], [3.921, 1.96, -4.852], [0.0, 5.881, -4.852], [0.0, 1.96, -4.852], [5.881, 1.96, -3.465], [5.881, 5.881, -3.465], [1.96, 1.96, -3.465], [1.96, 5.881, -3.465], [5.881, 3.921, -2.079], [5.881, 0.0, -2.079], [1.96, 3.921, -2.079], [1.96, 0.0, -2.079], [0.0, 0.0, -0.693], [0.0, 3.921, -0.693], [3.921, 0.0, -0.693], [3.921, 3.921, -0.693], [0.0, 1.96, 0.693], [0.0, 5.881, 0.693], [3.921, 1.96, 0.693], [3.921, 5.881, 0.693], [1.96, 5.881, 2.079], [1.96, 1.96, 2.079], [5.881, 5.881, 2.079], [5.881, 1.96, 2.079], [1.96, 0.0, 3.465], [1.96, 3.921, 3.465], [5.881, 0.0, 3.465], [5.881, 3.921, 3.465], [3.921, 3.921, 4.852], [3.921, 0.0, 4.852], [7.841, 3.921, 4.852], [7.841, 0.0, 4.852], [3.878, 5.875, 6.243], [3.905, 1.976, 6.271], [7.859, 5.879, 6.234], [7.884, 1.95, 6.24], [5.872, 5.896, 7.569], [5.914, 1.956, 7.604], [1.937, 5.85, 7.703], [1.955, 1.997, 7.719], [5.967, 3.943, 8.916], [5.89, 7.835, 8.966], [1.978, 7.827, 9.055], [1.872, 3.958, 9.225], [7.825, 0.181, 10.427], [3.968, 7.682, 10.458], [7.688, 4.649, 10.63], [6.047, 6.36, 11.205], [5.43, 3.592, 11.226], [3.879, 5.381, 11.348], [7.611, 2.185, 11.763], [2.02, 3.739, 11.874], [3.804, 1.814, 11.913], [0.866, 6.5, 11.993], [3.802, 7.35, 13.194], [7.077, 4.454, 13.255], [6.696, 7.401, 13.31], [1.685, 1.312, 13.294], [4.152, 4.204, 13.546], [5.779, 1.909, 13.508], [1.89, 5.515, 13.946], [3.583, 2.029, 15.106], [7.767, 1.404, 15.222], [5.323, 7.742, 15.485], [1.455, 3.595, 15.39], [2.172, 7.531, 15.498], [7.536, 6.047, 15.506], [6.039, 3.679, 15.566], [4.002, 5.454, 15.683], [1.795, 1.712, 17.448], [1.826, 5.6, 17.493], [5.796, 1.737, 17.516], [5.78, 5.682, 17.573], [7.719, 7.646, 17.546], [7.738, 3.671, 17.569], [3.77, 7.727, 17.644], [3.768, 3.559, 17.558], [1.91, 7.598, 19.591], [1.7, 3.672, 19.606], [5.653, 7.629, 19.616], [5.885, 3.68, 19.589], [7.719, 5.799, 19.594], [7.723, 1.595, 19.633], [3.782, 5.493, 19.567], [3.781, 1.867, 19.614], [1.82, 5.654, 21.699], [1.802, 1.713, 21.778], [5.749, 5.637, 21.622], [5.789, 1.749, 21.722], [7.73, 3.732, 21.632], [7.698, 7.654, 21.681], [3.78, 3.603, 21.617], [3.741, 7.638, 21.545]]}, "structure_relaxed_in_r2scan": {"lattice_angstrom": [[7.841, 0.0, 0.0], [0.0, 7.841, 0.0], [-2.058, 3.023, 38.463]], "species": ["Rh", "Rh", "Rh", "Nb", "Rh", "Nb", "Nb", "Nb", "Ge", "Si", "Si", "Rh", "Rh", "Si", "Si", "Rh", "Nb", "Rh", "Ge", "Ge", "Ge", "Ge", "Si", "Si", "Si", "Si", "Ge", "Ge", "Ge", "Ge", "Si", "Si", "Si", "Si", "Ge", "Ge", "Ge", "Ge", "Si", "Si", "Si", "Si", "Ge", "Ge", "Ge", "Ge", "Si", "Si", "Si", "Si", "Ge", "Ge", "Ge", "Ge", "Si", "Si", "Si", "Si", "Ge", "Ge", "Ge", "Ge", "Si", "Si", "Si", "Si", "Ge", "Ge", "Ge", "Ge", "Si", "Si", "Si", "Si", "Ge", "Ge", "Ge", "Ge", "Si", "Si", "Si", "Rh", "Rh", "Si", "Ge", "Nb", "Ge", "Rh", "Nb", "Nb", "Ge", "Rh", "Rh", "Rh", "Ge", "Nb", "Nb", "Rh", "Rh", "Rh", "Nb", "Rh", "Nb", "Rh", "Rh", "Rh", "Rh", "Nb", "Nb", "Nb", "Nb", "Rh", "Rh", "Rh", "Rh", "Nb", "Nb", "Nb", "Nb", "Rh", "Rh", "Rh", "Rh", "Nb", "Nb", "Nb", "Nb"], "cartesian_positions_angstrom": [[7.47, 4.55, -14.866], [0.37, 0.857, -14.83], [3.551, 0.681, -14.755], [5.793, 2.365, -14.87], [4.226, 4.599, -14.726], [1.979, 3.158, -14.671], [6.291, 6.902, -14.49], [1.699, 6.314, -14.43], [4.011, 6.626, -13.263], [1.982, 1.178, -12.951], [5.691, 4.158, -12.81], [7.732, 2.756, -12.772], [3.927, 2.529, -12.665], [0.092, 5.243, -12.59], [5.89, 0.969, -12.645], [0.176, 7.81, -12.2], [2.599, 4.884, -12.03], [5.802, 6.178, -11.611], [-0.002, 1.838, -10.467], [3.874, 1.649, -10.391], [3.814, 6.894, -10.333], [0.092, 6.436, -10.231], [2.057, 5.861, -9.025], [5.776, 5.952, -9.112], [5.874, 1.913, -9.052], [1.925, 1.947, -9.027], [5.861, 3.935, -7.734], [1.95, 7.858, -7.593], [5.895, 0.009, -7.608], [1.976, 3.893, -7.626], [3.947, 3.922, -6.256], [3.929, -0.003, -6.23], [-0.029, 3.938, -6.28], [-0.005, -0.012, -6.219], [3.921, 5.881, -4.852], [3.921, 1.96, -4.852], [0.0, 5.881, -4.852], [0.0, 1.96, -4.852], [5.881, 1.96, -3.465], [5.881, 5.881, -3.465], [1.96, 1.96, -3.465], [1.96, 5.881, -3.465], [5.881, 3.921, -2.079], [5.881, 0.0, -2.079], [1.96, 3.921, -2.079], [1.96, 0.0, -2.079], [0.0, 0.0, -0.693], [0.0, 3.921, -0.693], [3.921, 0.0, -0.693], [3.921, 3.921, -0.693], [0.0, 1.96, 0.693], [0.0, 5.881, 0.693], [3.921, 1.96, 0.693], [3.921, 5.881, 0.693], [1.96, 5.881, 2.079], [1.96, 1.96, 2.079], [5.881, 5.881, 2.079], [5.881, 1.96, 2.079], [1.96, 0.0, 3.465], [1.96, 3.921, 3.465], [5.881, 0.0, 3.465], [5.881, 3.921, 3.465], [3.921, 3.921, 4.852], [3.921, 0.0, 4.852], [7.841, 3.921, 4.852], [7.841, 0.0, 4.852], [3.872, 5.871, 6.246], [3.914, 1.982, 6.278], [7.855, 5.877, 6.225], [7.88, 1.95, 6.239], [5.873, 5.908, 7.558], [5.928, 1.98, 7.621], [1.922, 5.85, 7.695], [1.95, 1.994, 7.711], [6.035, 3.979, 8.951], [5.911, 7.844, 8.966], [1.983, 7.824, 9.057], [1.821, 3.946, 9.208], [7.844, 0.157, 10.442], [3.978, 7.69, 10.435], [7.673, 4.705, 10.678], [6.006, 6.356, 11.17], [5.396, 3.593, 11.236], [3.827, 5.441, 11.403], [7.524, 2.142, 11.764], [2.009, 3.735, 11.862], [3.769, 1.791, 11.886], [0.822, 6.5, 12.055], [3.77, 7.386, 13.259], [7.123, 4.345, 13.283], [6.636, 7.403, 13.279], [1.606, 1.295, 13.294], [4.134, 4.231, 13.548], [5.711, 1.903, 13.561], [1.874, 5.471, 13.969], [3.509, 2.018, 15.05], [7.762, 1.546, 15.263], [5.442, 7.759, 15.531], [1.497, 3.638, 15.523], [2.073, 7.539, 15.537], [7.529, 6.039, 15.482], [5.991, 3.75, 15.589], [4.007, 5.535, 15.641], [1.783, 1.718, 17.489], [1.84, 5.64, 17.529], [5.822, 1.776, 17.516], [5.735, 5.712, 17.595], [7.725, 7.613, 17.581], [7.74, 3.772, 17.588], [3.785, 7.807, 17.608], [3.763, 3.576, 17.55], [1.886, 7.63, 19.584], [1.768, 3.696, 19.599], [5.682, 7.659, 19.602], [5.81, 3.711, 19.589], [7.698, 5.791, 19.615], [7.716, 1.635, 19.614], [3.783, 5.561, 19.593], [3.794, 1.887, 19.633], [1.824, 5.683, 21.675], [1.782, 1.747, 21.76], [5.715, 5.682, 21.61], [5.802, 1.785, 21.682], [7.736, 3.769, 21.6], [7.707, 7.672, 21.651], [3.77, 3.62, 21.632], [3.744, 7.721, 21.533]]}}, {"contact_face": "(001)", "contact_strains_percent": [2.6, 2.6], "area_angstrom2": 76.9, "formula": "Ge39Nb27Rh38Si43", "electron_barrier_eV": 0.74, "hole_barrier_eV": 0.29, "interface_energy_J_per_m2": 0.11, "rough_electron_barriers_at_the_semiconductors_upper_and_lower_faces_from_the_field_in_its_middle_eV": [0.85, 0.63], "depth_of_the_deepest_atom_whose_bonding_differs_from_the_bulks_angstrom": 4.3, "k_mesh": [4, 4, 1], "largest_force_eV_per_angstrom": 0.098, "relaxation_settled": true, "thickest_mixed_layer_angstrom": 2.3, "contact_atoms": 65, "contact_atoms_over_3.6_angstrom_from_the_semiconductors": 30, "structure_from_the_learned_potential": {"lattice_angstrom": [[3.921, 7.841, 0.0], [-7.841, 3.921, 0.0], [0.074, 3.096, 34.921]], "species": ["Nb", "Nb", "Nb", "Nb", "Nb", "Nb", "Nb", "Nb", "Nb", "Rh", "Si", "Rh", "Si", "Si", "Rh", "Rh", "Rh", "Rh", "Rh", "Rh", "Si", "Ge", "Ge", "Ge", "Rh", "Si", "Ge", "Si", "Si", "Si", "Si", "Ge", "Ge", "Ge", "Ge", "Ge", "Si", "Si", "Si", "Si", "Si", "Ge", "Ge", "Ge", "Ge", "Ge", "Si", "Si", "Si", "Si", "Si", "Ge", "Ge", "Ge", "Ge", "Ge", "Si", "Si", "Si", "Si", "Si", "Ge", "Ge", "Ge", "Ge", "Ge", "Si", "Si", "Si", "Si", "Si", "Ge", "Ge", "Ge", "Ge", "Ge", "Si", "Si", "Si", "Si", "Si", "Si", "Ge", "Ge", "Ge", "Ge", "Ge", "Si", "Si", "Si", "Ge", "Si", "Rh", "Ge", "Rh", "Ge", "Ge", "Ge", "Si", "Si", "Si", "Si", "Rh", "Rh", "Rh", "Rh", "Rh", "Rh", "Rh", "Rh", "Rh", "Nb", "Nb", "Nb", "Nb", "Nb", "Nb", "Nb", "Nb", "Nb", "Rh", "Rh", "Rh", "Rh", "Rh", "Rh", "Rh", "Rh", "Rh", "Nb", "Nb", "Nb", "Nb", "Nb", "Nb", "Nb", "Nb", "Nb", "Rh", "Rh", "Rh", "Rh", "Rh", "Rh", "Rh", "Rh", "Rh"], "cartesian_positions_angstrom": [[-6.335, 3.551, -14.272], [-1.665, 7.773, -14.195], [-2.827, 5.204, -14.158], [-4.177, 8.849, -14.12], [0.0, 4.059, -14.032], [-5.422, 6.29, -14.052], [-1.075, 1.453, -13.86], [-3.824, 2.3, -13.89], [0.96, 6.874, -13.857], [3.203, 6.95, -12.515], [-1.901, 3.491, -12.334], [1.78, 4.627, -12.206], [-0.552, 8.211, -11.991], [-6.851, 4.544, -11.996], [-4.381, 4.464, -11.996], [-2.128, 9.925, -11.881], [-0.949, 5.844, -11.909], [-3.363, 7.275, -11.803], [1.555, 9.023, -11.357], [0.083, 2.492, -10.969], [-5.503, 6.496, -11.368], [1.147, 6.646, -10.852], [-4.075, 9.334, -10.525], [-4.135, 2.494, -10.347], [-2.245, 3.995, -10.04], [-1.852, 6.374, -9.788], [-4.098, 5.579, -9.659], [-1.406, 1.817, -9.204], [-2.102, 9.878, -9.059], [-6.448, 5.996, -8.981], [2.099, 5.876, -8.846], [-1.883, 7.828, -7.799], [-5.989, 3.979, -7.654], [2.09, 7.889, -7.595], [1.884, 3.913, -7.546], [-1.933, 3.77, -7.624], [0.032, 7.858, -6.307], [-3.94, 3.915, -6.297], [-3.871, 7.811, -6.313], [0.024, 0.002, -6.159], [-0.055, 3.937, -6.201], [-3.921, 1.96, -4.852], [-3.921, 5.881, -4.852], [-3.921, 9.802, -4.852], [0.0, 1.96, -4.852], [0.0, 5.881, -4.852], [1.96, 5.881, -3.465], [-1.96, 1.96, -3.465], [-1.96, 5.881, -3.465], [-1.96, 9.802, -3.465], [-5.881, 5.881, -3.465], [1.96, 7.841, -2.079], [-1.96, 3.921, -2.079], [-1.96, 7.841, -2.079], [-5.881, 3.921, -2.079], [1.96, 3.921, -2.079], [-3.921, 7.841, -0.693], [0.0, 0.0, -0.693], [0.0, 3.921, -0.693], [0.0, 7.841, -0.693], [-3.921, 3.921, -0.693], [-3.921, 9.802, 0.693], [0.0, 1.96, 0.693], [0.0, 5.881, 0.693], [-3.921, 1.96, 0.693], [-3.921, 5.881, 0.693], [-1.96, 5.881, 2.079], [-1.96, 9.802, 2.079], [-5.881, 5.881, 2.079], [1.96, 5.881, 2.079], [-1.96, 1.96, 2.079], [-1.96, 7.841, 3.465], [-5.881, 3.921, 3.465], [1.96, 3.921, 3.465], [1.96, 7.841, 3.465], [-1.96, 3.921, 3.465], [0.0, 3.921, 4.852], [0.0, 7.841, 4.852], [-3.921, 3.921, 4.852], [-3.921, 7.841, 4.852], [0.0, 0.0, 4.852], [-5.841, 6.171, 7.415], [-0.027, 5.861, 6.268], [-4.006, 1.962, 6.231], [-3.775, 5.868, 6.316], [-3.88, 9.793, 6.186], [-0.069, 1.983, 6.21], [-2.056, 2.029, 7.571], [2.003, 5.831, 7.52], [-2.024, 9.679, 7.692], [-6.112, 4.095, 8.559], [-1.286, 5.744, 8.359], [-5.006, 7.963, 8.696], [1.804, 7.851, 8.758], [-3.527, 5.697, 8.944], [-1.829, 3.612, 9.332], [-2.592, 8.01, 9.595], [1.227, 3.173, 10.15], [-5.011, 2.959, 10.403], [-0.089, 0.401, 10.173], [-0.101, 6.744, 10.18], [2.555, 5.533, 10.418], [-5.875, 4.968, 11.308], [-0.674, 2.396, 11.338], [-3.272, 10.199, 11.405], [-4.498, 7.522, 11.548], [-0.795, 8.741, 11.316], [1.884, 7.589, 11.344], [-3.16, 3.754, 11.418], [-1.982, 6.25, 11.661], [0.666, 5.02, 11.799], [0.02, 0.378, 13.348], [-2.661, 1.744, 13.295], [-2.583, 8.301, 13.412], [1.325, 2.826, 13.398], [-4.025, 5.526, 13.402], [2.745, 5.668, 13.457], [-5.248, 3.01, 13.404], [-0.004, 7.098, 13.408], [-1.419, 4.231, 13.412], [-0.685, 2.336, 15.194], [-5.908, 4.94, 15.388], [-3.27, 3.642, 15.258], [1.942, 7.627, 15.234], [-3.296, 10.206, 15.436], [-0.649, 8.913, 15.284], [0.641, 4.958, 15.029], [-4.579, 7.55, 15.266], [-1.962, 6.264, 15.137], [-0.145, 0.514, 17.149], [-5.131, 2.965, 17.138], [-2.601, 1.753, 17.181], [2.426, 5.584, 17.06], [-2.549, 8.118, 17.1], [-0.044, 6.874, 17.084], [1.185, 3.06, 17.096], [-3.797, 5.604, 17.103], [-1.27, 4.32, 17.12], [-0.717, 2.365, 19.236], [-5.891, 4.92, 18.799], [-3.238, 3.716, 19.031], [1.881, 7.599, 18.991], [-3.371, 10.157, 18.767], [-0.679, 8.91, 18.997], [0.64, 4.953, 19.023], [-4.554, 7.529, 18.864], [-1.937, 6.269, 19.086]]}, "structure_relaxed_in_r2scan": {"lattice_angstrom": [[3.921, 7.841, 0.0], [-7.841, 3.921, 0.0], [0.051, 3.125, 34.842]], "species": ["Nb", "Nb", "Nb", "Nb", "Nb", "Nb", "Nb", "Nb", "Nb", "Rh", "Si", "Rh", "Si", "Si", "Rh", "Rh", "Rh", "Rh", "Rh", "Rh", "Si", "Ge", "Ge", "Ge", "Rh", "Si", "Ge", "Si", "Si", "Si", "Si", "Ge", "Ge", "Ge", "Ge", "Ge", "Si", "Si", "Si", "Si", "Si", "Ge", "Ge", "Ge", "Ge", "Ge", "Si", "Si", "Si", "Si", "Si", "Ge", "Ge", "Ge", "Ge", "Ge", "Si", "Si", "Si", "Si", "Si", "Ge", "Ge", "Ge", "Ge", "Ge", "Si", "Si", "Si", "Si", "Si", "Ge", "Ge", "Ge", "Ge", "Ge", "Si", "Si", "Si", "Si", "Si", "Si", "Ge", "Ge", "Ge", "Ge", "Ge", "Si", "Si", "Si", "Ge", "Si", "Rh", "Ge", "Rh", "Ge", "Ge", "Ge", "Si", "Si", "Si", "Si", "Rh", "Rh", "Rh", "Rh", "Rh", "Rh", "Rh", "Rh", "Rh", "Nb", "Nb", "Nb", "Nb", "Nb", "Nb", "Nb", "Nb", "Nb", "Rh", "Rh", "Rh", "Rh", "Rh", "Rh", "Rh", "Rh", "Rh", "Nb", "Nb", "Nb", "Nb", "Nb", "Nb", "Nb", "Nb", "Nb", "Rh", "Rh", "Rh", "Rh", "Rh", "Rh", "Rh", "Rh", "Rh"], "cartesian_positions_angstrom": [[-6.32, 3.613, -14.218], [-1.591, 7.721, -14.154], [-2.736, 5.162, -14.135], [-3.988, 8.882, -14.108], [-0.054, 3.921, -14.012], [-5.183, 6.336, -14.126], [-1.227, 1.364, -13.861], [-3.894, 2.315, -13.914], [0.946, 6.741, -13.883], [3.201, 6.913, -12.464], [-1.93, 3.422, -12.261], [1.827, 4.575, -12.366], [-0.518, 8.155, -11.935], [-6.926, 4.457, -11.795], [-4.443, 4.443, -12.041], [-2.121, 9.857, -11.899], [-0.921, 5.774, -11.913], [-3.339, 7.172, -11.707], [1.549, 8.962, -11.3], [0.062, 2.453, -10.824], [-5.574, 6.475, -11.46], [1.182, 6.536, -10.869], [-4.06, 9.256, -10.532], [-4.126, 2.481, -10.34], [-2.267, 4.039, -9.995], [-1.821, 6.372, -9.811], [-4.11, 5.579, -9.751], [-1.515, 1.794, -9.158], [-2.081, 9.88, -9.032], [-6.351, 5.989, -8.961], [2.134, 5.84, -8.837], [-1.872, 7.818, -7.804], [-6.003, 3.98, -7.631], [2.069, 7.851, -7.577], [1.911, 3.9, -7.521], [-1.954, 3.669, -7.592], [0.022, 7.847, -6.291], [-3.954, 3.917, -6.285], [-3.858, 7.815, -6.298], [0.007, 0.004, -6.149], [-0.042, 3.939, -6.198], [-3.921, 1.96, -4.852], [-3.921, 5.881, -4.852], [-3.921, 9.802, -4.852], [0.0, 1.96, -4.852], [0.0, 5.881, -4.852], [1.96, 5.881, -3.465], [-1.96, 1.96, -3.465], [-1.96, 5.881, -3.465], [-1.96, 9.802, -3.465], [-5.881, 5.881, -3.465], [1.96, 7.841, -2.079], [-1.96, 3.921, -2.079], [-1.96, 7.841, -2.079], [-5.881, 3.921, -2.079], [1.96, 3.921, -2.079], [-3.921, 7.841, -0.693], [0.0, 0.0, -0.693], [0.0, 3.921, -0.693], [0.0, 7.841, -0.693], [-3.921, 3.921, -0.693], [-3.921, 9.802, 0.693], [0.0, 1.96, 0.693], [0.0, 5.881, 0.693], [-3.921, 1.96, 0.693], [-3.921, 5.881, 0.693], [-1.96, 5.881, 2.079], [-1.96, 9.802, 2.079], [-5.881, 5.881, 2.079], [1.96, 5.881, 2.079], [-1.96, 1.96, 2.079], [-1.96, 7.841, 3.465], [-5.881, 3.921, 3.465], [1.96, 3.921, 3.465], [1.96, 7.841, 3.465], [-1.96, 3.921, 3.465], [0.0, 3.921, 4.852], [0.0, 7.841, 4.852], [-3.921, 3.921, 4.852], [-3.921, 7.841, 4.852], [0.0, 0.0, 4.852], [-5.877, 6.145, 7.434], [0.008, 5.863, 6.245], [-4.005, 1.956, 6.229], [-3.785, 5.886, 6.325], [-3.875, 9.798, 6.16], [-0.088, 1.977, 6.224], [-2.073, 2.029, 7.599], [2.027, 5.823, 7.488], [-2.035, 9.65, 7.662], [-6.049, 4.045, 8.625], [-1.237, 5.713, 8.321], [-4.959, 7.955, 8.64], [1.804, 7.826, 8.732], [-3.462, 5.74, 8.854], [-1.826, 3.626, 9.344], [-2.571, 8.033, 9.593], [1.268, 3.159, 10.112], [-4.943, 2.962, 10.487], [-0.07, 0.414, 10.169], [-0.088, 6.786, 10.138], [2.589, 5.518, 10.381], [-5.859, 4.959, 11.326], [-0.635, 2.402, 11.316], [-3.25, 10.204, 11.398], [-4.439, 7.501, 11.465], [-0.798, 8.726, 11.351], [1.917, 7.57, 11.311], [-3.098, 3.772, 11.455], [-1.949, 6.238, 11.635], [0.666, 5.021, 11.66], [0.051, 0.377, 13.338], [-2.625, 1.718, 13.23], [-2.62, 8.269, 13.403], [1.38, 2.882, 13.357], [-4.014, 5.607, 13.415], [2.738, 5.627, 13.392], [-5.265, 3.016, 13.381], [0.04, 7.031, 13.364], [-1.328, 4.248, 13.408], [-0.664, 2.336, 15.169], [-5.884, 4.951, 15.383], [-3.252, 3.63, 15.174], [1.965, 7.608, 15.185], [-3.258, 10.212, 15.406], [-0.616, 8.895, 15.189], [0.672, 4.971, 15.094], [-4.572, 7.572, 15.338], [-1.929, 6.26, 15.145], [-0.161, 0.52, 17.113], [-5.046, 2.936, 17.08], [-2.584, 1.718, 17.14], [2.434, 5.646, 17.075], [-2.478, 8.127, 17.054], [0.002, 6.894, 17.093], [1.174, 3.095, 17.094], [-3.747, 5.563, 17.066], [-1.26, 4.306, 17.105], [-0.694, 2.384, 19.189], [-5.882, 4.946, 18.762], [-3.216, 3.696, 18.99], [1.913, 7.631, 19.041], [-3.309, 10.172, 18.678], [-0.652, 8.885, 18.99], [0.659, 4.964, 19.078], [-4.527, 7.519, 18.822], [-1.932, 6.243, 19.044]]}}], "notes_on_the_results": {"notes": ["at hole barriers under 0.13 eV the Fermi level is inside r²SCAN's own valence band, whose holes may hold the barrier up", "in all of its cells the two crystals have mixed, so the interface isn't abrupt: the barrier there is that of the mixed layer found, and not of the contact's own crystal and face, and the interface energy includes the heat of that reaction, as far as this thin cell and short search let it go", "the search could add or remove atoms at the chemical potentials given, as if from a reservoir, and the interface energy includes what that gained; had the two crystals been their only source, with pure elements left over, the same cells would give 0.43 J/m², or less if those elements reacted in turn"]}, "run_times": ["structure search with the learned potential PET-MAD, 7 runs (122 to 176 atoms): 615 to 1,319 s each on 16 vCPUs (AMD EPYC).", "r²SCAN relaxation in our DFT code, 4 runs (127 to 167 atoms): 153 to 353 s each on 16 vCPUs (AMD EPYC).", "r²SCAN single point in our DFT code (167 atoms): 331 s on 60 vCPUs (AMD EPYC).", "r²SCAN single point in our DFT code (165 atoms): 184 s on 60 vCPUs (AMD EPYC).", "r²SCAN single point in our DFT code, 2 runs (127 to 147 atoms): 194 to 301 s each on 16 vCPUs (AMD EPYC, Intel Xeon)."]}